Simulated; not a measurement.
{"formula": "Y2Pt4InGe3", "space_group": "P-4m2", "property": "Bader charges", "method": {"name": "r²SCAN, with Bader's analysis of the density", "program": "our DFT code", "known_error": "In our tests on over 100 crystals, our DFT code's and VASP's mean charges of an element differed by 0.01 e in the median, and by about 0.3 e at most, in perchlorates, where our DFT code's match a calculation with all the electrons."}, "notes": ["Sites are numbered by element in the order of the structure's list, and are given only where an element's atoms differ by 0.05 e or more.", "A Bader charge is not an oxidation state: in a salt it's usually smaller, and in an alloy it also counts how the atoms share the space.", "Our own script averages the atoms' charges, and gives any maximum of the density on a bond between two like atoms of a non-metal or metalloid to those atoms.", "Electrons between the atoms, as in an electride, count as an atom's unless the density has a maximum there.", "The values leave out spin–orbit coupling."], "values": {"mean_charges_e": {"Y": 1.84, "Pt": -1.21, "In": 0.62, "Ge": 0.18}, "charges_of_unlike_sites_e": {"Pt1": -0.91, "Pt2": -0.92, "Pt3": -1.51, "Ge1": 0.03, "Ge2": 0.25}, "mean_basin_volumes_Å3": {"Y": 15.6, "Pt": 23.4, "In": 17.2, "Ge": 16.0}}, "structure": {"cell": {"a": 4.165, "c": 10.967}, "sites": [["Y", "2g", 0, 0.5, 0.2374], ["Pt", "1a", 0, 0, 0], ["Pt", "1b", 0.5, 0.5, 0], ["Pt", "2g", 0, 0.5, 0.6517], ["In", "1c", 0.5, 0.5, 0.5], ["Ge", "1d", 0, 0, 0.5], ["Ge", "2g", 0, 0.5, 0.8698]], "relaxed_in": "r²SCAN", "starting_structure": "a calculated one from the Alexandria database"}, "ground_state": {"method": "r²SCAN", "program": "our DFT code", "energy_above_hull_meV_per_atom": 60, "magnetic_order": "none"}, "run_times": {"this_property": ["Our DFT code, r²SCAN single point with Bader charges (10 atoms, 432 k-points): 40 s on 4 vCPUs (AMD EPYC)."]}}